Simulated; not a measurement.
{"formula": "MgS", "space_group": "R3m", "property": "point defect", "of": {"defect": "interstitial H"}, "method": {"name": "r²SCAN supercell at one k-point, searched from several starting structures in PBEsol, corrected for its size, and set against HSE06's band edges", "program": "VASP 6.6.1, with our DFT code for the band edges and the permittivity, and pydefect 0.10.1 for the correction", "known_error": "Hydrogen's levels were 0.07 eV from measured ones on average in eight semiconductors, though in wide gaps it came out deep where a shallow state is also seen; formation energies were 0.5 eV off for Schottky and Frenkel pairs, nearly all in halides, and a like calculation of neutral oxygen vacancies was 0.8 eV off."}, "notes": ["Charges from +1 to −1 were calculated, in a supercell of 48 atoms whose images lie 10.6 Å apart. There, at one mean-value k-point, away from Γ, VASP relaxed twelve defect structures with PBEsol, and then, with r²SCAN, the best at each charge that the defect held. A relaxation stops, often at its first step in the second functional, once it is predicted to gain under 4 meV more in the first or 8 meV in the second, and that gain is counted. One that runs out of steps may have up to 50 meV left. The size correction (after Kumagai and Oba) uses a static permittivity of 6.2 to 6.5 by axis.", "Aligned by the mean electrostatic potential, HSE06's valence-band top lies 0.44 eV below r²SCAN's, and its conduction-band bottom 0.04 eV below r²SCAN's, whose gap is 4.13 eV with the supercell's settings. Unless it is said below, a deep level stays put while those edges move, so its depth changes by that edge's shift.", "Only its likeliest places were calculated, so a lower one may have been missed. Only the nearest neighbours are listed, so longer bonds may be left out. HSE06 often makes so wide a gap too narrow, by a few tenths of an eV or, in the widest, by over 2 eV, so levels may lie further from one edge or both than is given, and one just inside the true gap may be missed. The edges' error also passes into the formation energies of charged states, and of those with a shallow or localised carrier.", "The remaining notes are on the crystal's structure and ground state.", "The gap in r²SCAN is typically 20 to 30% too narrow, by our tests."], "values": {"host_band_gap_eV": 4.53, "stable_charges": [1, -1], "transition_levels": [{"charges": "+1/-1", "above_valence_band_eV": 2.44, "below_conduction_band_eV": 2.09}], "formation_energy_with_fermi_level_at_valence_band_top_eV": {"+1": -0.2, "0": 2.83, "-1": 4.69}, "formation_energy_with_fermi_level_in_mid_gap_eV": 2.07, "growth_for_these_energies": {"favours_the_defect": "most", "chemical_potentials_from_elements_at_0_K_eV": {"H": -0.71}, "in_equilibrium_with": ["H₂ gas at 1000 K and 1 bar"]}}, "structure": {"cell": {"a": 4.019, "c": 29.198}, "sites": [["Mg", "3a", 0, 0, 0], ["Mg", "3a", 0, 0, 0.2217], ["Mg", "3a", 0, 0, 0.4442], ["S", "3a", 0, 0, 0.084], ["S", "3a", 0, 0, 0.306], ["S", "3a", 0, 0, 0.5282]], "relaxed_in": "r²SCAN", "starting_structure": "a calculated one from the Alexandria database"}, "ground_state": {"method": "r²SCAN", "program": "our DFT code", "energy_above_hull_meV_per_atom": 26, "magnetic_order": "none"}, "notes_on_the_results": {"notes": ["The level (+1/−1) takes more than one electron at once (negative U), and there the charge 0 lies 0.58 eV higher.", "At a charge of +1, it has 1 S at 1.37 Å. At a charge of −1, it has 4 Mg at 2.10 to 2.18 Å.", "H₂ is taken as no richer than at 1000 K and 1 bar, and all else is at 0 K. Steam and hydrogen's other gaseous compounds are counted only as solids at 0 K, so in a crystal that hydrogen reduces easily the true formation energy is higher. With the Fermi level less than 0.20 eV above the valence-band top its energy is below zero, so it would form until it had pushed the Fermi level back.", "The remaining notes are on the crystal's structure and ground state.", "The crystal lies 26 meV per atom above another structure of this formula, a measured one (COD 9008672) in space group Fm-3m."]}, "run_times": {"this_property": ["Our DFT code, r²SCAN single point (6 atoms, 100 k-points): 4 s on 4 vCPUs (AMD EPYC).", "Our DFT code, HSE06 single point with band energies (6 atoms, 49 k-points, bands at 1 k-point): 17 s on 16 vCPUs (AMD EPYC).", "Our DFT code, r²SCAN single point with band energies (6 atoms, 147 k-points, bands at 4 k-points): 5 s on 4 vCPUs (AMD EPYC).", "Our DFT code, r²SCAN DFPT Γ-point phonons, permittivity and Born charges with their ground state (6 atoms, 100 k-points, further k-points of its own for the field's response): 11 s on 16 vCPUs (AMD EPYC).", "pydefect, finite-size charge corrections, 12 runs: 2 to 3 s each on 4 vCPUs (AMD EPYC), summing to 26 s.", "Its runs, timed or not, include those on the perfect crystal, and any on an element, but not those behind its hull of competing phases."]}}